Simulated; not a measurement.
{"formula": "Sc3GaO6", "space_group": "R-3", "property": "point defect", "of": {"defect": "O vacancy", "site": ["O", "18f", 0.0253, 0.2077, 0.4006]}, "method": {"name": "HSE06 supercell at one k-point, with the atoms held where r²SCAN left them after a search in PBEsol, and corrected for its size", "program": "VASP 6.6.1, with our DFT code for the band gap and the permittivities, and pydefect 0.10.1 for the correction", "known_error": "Seven anion vacancies' levels were 0.5 eV from measured ones on average."}, "notes": ["Only the nearest neighbours are listed, so longer bonds may be left out.", "The remaining notes are on the crystal's structure and ground state.", "The gap in r²SCAN is typically 20 to 30% too narrow, by our tests."], "caution": "Some of these results are doubtful; see the notes after them.", "values": {"host_band_gap_eV": 6.26, "stable_charges": null, "transition_levels": [{"charges": "+2/+1", "above_valence_band_eV": 3.53, "below_conduction_band_eV": 2.73}, {"charges": "+1/0", "above_valence_band_eV": 3.69, "below_conduction_band_eV": 2.57}, {"charges": "0/-2", "above_valence_band_eV": null, "below_conduction_band_eV": null}]}, "structure": {"cell": {"a": 8.773, "c": 10.228}, "sites": [["Sc", "18f", 0.0421, 0.2673, 0.2057], ["Ga", "3a", 0, 0, 0], ["Ga", "3b", 0, 0, 0.5], ["O", "18f", 0.0253, 0.2077, 0.4006], ["O", "18f", 0.0272, 0.1867, 0.8791]], "relaxed_in": "r²SCAN", "starting_structure": "a calculated one from the Alexandria database"}, "ground_state": {"method": "r²SCAN", "program": "our DFT code", "energy_above_hull_meV_per_atom": 11, "magnetic_order": "none"}, "notes_on_the_results": {"notes": ["Charges from +2 to −4 were calculated, in a supercell of 80 atoms whose images lie 10.2 Å apart. There, at one mean-value k-point, away from Γ, VASP relaxed 18 defect structures with PBEsol, and then, with r²SCAN, the best at each charge that the defect held. A relaxation stops, often at its first step in the second functional, once it is predicted to gain under 4 meV more in the first or 8 meV in the second, and that gain is counted. One that runs out of steps may have up to 50 meV left. The size correction (after Kumagai and Oba) uses a static permittivity of 12.9 to 14.4 by axis. Of two sites it is on the one that is lowest at a charge of +2, by 0.05 eV in PBEsol. Its other charges were started only there, and on another site its levels may differ.", "VASP then ran HSE06 on seven of the defect's structures and on the perfect cell, with the atoms held. Those are the states that were stable in r²SCAN or might become so, and the hybrid hasn't tested any other charge. The valence-band top is the perfect cell's highest level, moved by r²SCAN's step from its k-point to the true top, and the gap of 6.3 eV is HSE06's by our DFT code.", "The study in r²SCAN has these doubts. At a charge of −2, but for the move of the conduction-band bottom to HSE06's, electrons are bound hardly more deeply than in the perfect crystal, if at all, and may lie on the host. So that charge isn't counted. A charge more negative than −2 would be unusual for this defect, and isn't counted. Whether a charge more negative than 0 is stable isn't known, since that turns on an energy that this method can't give. The hybrid ran only on its structures, so a level beside a charge of −2 and −3 isn't settled here either.", "As the Fermi level rises through the gap, the defect's charge seems to go from +2 to +1, then 0, then −2, then −3, then −4. (+2/+1) lies 3.53 eV above the valence-band top and 2.73 eV below the conduction-band bottom. (+1/0) lies 3.69 eV above the valence-band top and 2.57 eV below the conduction-band bottom. (0/−2) isn't settled, and came out 5.47 eV above the valence-band top and 0.79 eV below the conduction-band bottom. It takes more than one electron at once, but there the charge −1 lies 0.07 eV higher, so near that a negative U isn't shown. (−2/−3) isn't settled, and came out 5.85 eV above the valence-band top and 0.41 eV below the conduction-band bottom. (−3/−4) isn't settled, and came out 6.01 eV above the valence-band top and 0.25 eV below the conduction-band bottom.", "Counting from the valence-band top, the study from r²SCAN's energies, in the same gap, has (+2/+1) at 3.39 eV; (+1/0) at 3.59 eV; (0/−2) at 5.31 eV; (−2/−3) at 5.66 eV; (−3/−4) at 5.87 eV. Not all of that study's levels are settled.", "At a charge of +2, its nearest Ga (at first 2.00 Å away) moves about 0.25 Å outwards, and its 3 nearest Sc (at first 2.05 to 2.18 Å away) move about 0.25 Å outwards. At a charge of +1, with one unpaired electron and 61% of the atoms' spin on three Sc and one Ga, its nearest Ga (at first 2.00 Å away) moves about 0.05 Å outwards, and its 3 nearest Sc (at first 2.05 to 2.18 Å away) move about 0.1 Å outwards. At a charge of 0, its nearest Ga (at first 2.00 Å away) moves about 0.5 Å inwards, and its 3 nearest Sc (at first 2.05 to 2.18 Å away) move about 0.1 Å outwards. At a charge of −2, one Ga atom nearby moves 1.2 Å, and then has 2 O at 1.98 Å. At a charge of −3, with one unpaired electron and 32% of the atoms' spin on one Sc, one Ga atom nearby moves 1.2 Å, and then has 2 O at 2.04 Å.", "That near the conduction-band bottom, and at so high a charge, (−3/−4) may not lie in the gap at all, given the error of the correction for the cell's size. At a charge of −3 or −4 the defect has more electrons than its kind usually holds. The extra electrons may be trapped on the host's atoms beside it, and no run shows whether they would be lower if trapped far away.", "The charge +1 is stable by only 0.08 eV, which is within this method's error, so it may not be stable at all. HSE06 often makes so wide a gap too narrow, by a few tenths of an eV or, in the widest, by over 2 eV, so levels may lie further from one edge or both than is given, and one just inside the true gap may be missed.", "The remaining notes are on the crystal's structure and ground state.", "Learned potentials relaxed some other structures of this formula and put them higher, and DFT didn't calculate them, so one may still be lower."]}, "run_times": {"this_property": ["Our DFT code, r²SCAN single point (20 atoms, 54 k-points): 9 s on 4 vCPUs (Intel Xeon Platinum 8259CL).", "Our DFT code, HSE06 single point with band energies (20 atoms, 3×3×3 k-mesh, bands at 4 k-points): 95 s on 16 vCPUs (Intel Xeon).", "Our DFT code, r²SCAN single point with band energies (20 atoms, 81 k-points, bands at 4 k-points): 8 s on 4 vCPUs (Intel Xeon 6975P-C).", "Our DFT code, r²SCAN DFPT Γ-point phonons, permittivity and Born charges with their ground state (20 atoms, 54 k-points, further k-points of its own for the field's response): 75 s on 4 vCPUs (AMD EPYC 9R45).", "pydefect, finite-size charge corrections, 27 runs: 2 to 3 s each on 4 vCPUs (Intel Xeon), summing to 58 s.", "Its runs, timed or not, include those on the perfect crystal, and the semilocal search for the defect's structures."]}}